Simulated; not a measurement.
{"formula": "Ti4SnC2Sb", "space_group": "P-6m2", "property": "relaxed structure and formation energy", "method": {"name": "r²SCAN", "program": "dft", "known_error": "On alloys and other crystals with few anions or none in our tests, it missed measured formation enthalpies by 0.05 eV per atom and volumes by 1.5% on average. Its competing phases and elements may have used any of our builds. Put on one zero, their energies agreed within 0.13 meV per atom in nine of ten, but about one magnetic run in fifty ended in another state."}, "notes": ["A learned potential took the relaxation's first steps, and DFT finished it. No distortion of lower symmetry was looked for, except any that an order of spins or orbitals brings, so the crystal may be unstable against one.", "The values with spin–orbit coupling rest on a further run, with no atom moved. All the others leave it out.", "The hull is built from a list of measured and predicted phases of these elements, in the same method. Most of those were relaxed by a learned potential and then loosely by DFT, which in a few left the potential's cell as it was.", "In our tests the cohesive energies of 22 transition metals missed by 0.4 eV per atom on average, and a compound carries its elements' errors in proportion.", "The states at the Fermi level are averaged over about 0.1 eV.", "A label such as Ti1 counts that element's sites, in the structure's order.", "Our list of phases has no other structure of this formula, so none was compared.", "r²SCAN puts grey tin, the reference for Sn, about 0.1 eV per atom too far below white tin, the metal (against the real difference in Mehl et al., arXiv:2010.07168). So a metal's formation energy can be about 0.1 eV too high for each Sn atom, as our fit to measured intermetallics also finds, with a wide scatter. That changes its energy above the hull only where elemental Sn is a competing phase."], "structure": {"cell": {"a": 3.202, "c": 13.429}, "sites": [["Ti", "2g", 0, 0, 0.336], ["Ti", "2h", "1/3", "2/3", 0.1723], ["Sn", "1a", 0, 0, 0], ["C", "2i", "2/3", "1/3", 0.2537], ["Sb", "1d", "1/3", "2/3", 0.5]], "relaxed_in": "r²SCAN", "before_relaxation": {"source": "a calculated one from the Open Quantum Materials Database", "space_group": "P-6m2", "cell": {"a": 3.205, "c": 13.512}, "sites": [["Ti", "2g", 0, 0, 0.3342], ["Ti", "2h", "1/3", "2/3", 0.1716], ["Sn", "1a", 0, 0, 0], ["C", "2i", "2/3", "1/3", 0.2525], ["Sb", "1d", "1/3", "2/3", 0.5]]}}, "values": {"formation_energy_eV_per_atom": -0.779, "energy_above_hull_meV_per_atom": 32, "cohesive_energy_eV_per_atom": 5.75, "band_gap_eV": 0.0, "states_at_fermi_level_per_eV_per_atom": 0.52, "unenhanced_sommerfeld_coefficient_mJ_per_K2_per_mol_of_atoms": 1.22, "density_g_per_cm3": 6.35, "volume_Å3_per_atom": 14.91, "magnetic_order": "none", "formation_energy_with_spin_orbit_eV_per_atom": -0.779, "band_gap_with_spin_orbit_eV": 0.0, "states_at_fermi_level_with_spin_orbit_per_eV_per_atom": 0.52, "dimensions_of_bonding": 3, "is_polar": false, "nearest_neighbours_Å": {"Ti–C": 2.15, "Ti–Sb": 2.88, "Ti–Sn": 2.96}, "neighbours": {"Ti1": "3 C at 2.15 Å, 9 Ti (3 at 2.87 and 6 at 3.20 Å) and 3 Sb at 2.88 Å", "Ti2": "3 C at 2.15 Å, 9 Ti (3 at 2.87 and 6 at 3.20 Å) and 3 Sn at 2.96 Å", "Sn": "6 Ti at 2.96 Å and 6 Sn at 3.20 Å [anticuboctahedron]", "C": "6 Ti at 2.15 Å [CTi₆ octahedron, angles 84 to 96°]", "Sb": "6 Ti at 2.88 Å and 6 Sb at 3.20 Å [anticuboctahedron]"}, "lowest_mixture_of_other_formulas": [{"formula": "Ti3SnC2", "space_group": "P6_3/mmc", "share_of_atoms": 0.75, "formation_energy_eV_per_atom": -0.892, "structure_is_from": "the Materials Project"}, {"formula": "TiSb", "space_group": "P6_3/mmc", "share_of_atoms": 0.25, "formation_energy_eV_per_atom": -0.567, "structure_is_from": "the Materials Project"}], "energy_above_that_mixture_meV_per_atom": 32}, "notes_on_the_results": {"notes": ["Through its 3 C, each Ti shares edges with 3 Ti, and corners with 9 Ti (Ti–C–Ti 96 to 180°). That count leaves out Sn and Sb.", "The formation energy is relative to ω-Ti (lower in r²SCAN than its usual form), grey Sn, graphite and rhombohedral Sb.", "No lower state came from starting with parallel spins."]}, "run_times": {"relaxation_and_ground_state": ["The learned potential PET-MAD, first guess at the structure, which DFT may not use (8 atoms): 15 s on 4 vCPUs (AMD EPYC).", "r²SCAN single point, 5 runs (8 atoms): from 7 s (363 k-points, light settings) to 14 s (900 k-points) on 4 vCPUs (AMD EPYC), summing to 54 s.", "r²SCAN relaxation (8 atoms, 432 k-points, 5 steps): 17 s on 4 vCPUs (AMD EPYC).", "r²SCAN relaxation (8 atoms, 900 k-points, 4 steps): 14 s on 16 vCPUs (AMD EPYC).", "r²SCAN single point with band energies (8 atoms, 432 k-points, bands at 150 k-points): 26 s on 4 vCPUs (AMD EPYC).", "r²SCAN single point with density of states (8 atoms, 243 k-points, 1,944-point k-mesh for the density of states): 19 s on 4 vCPUs (AMD EPYC).", "r²SCAN+SOC single point with density of states (8 atoms, 243 k-points, 1,944-point k-mesh for the density of states): 17 s on 16 vCPUs (AMD EPYC).", "Together these used 17 vCPU-minutes."]}}